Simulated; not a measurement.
{"formula": "Cu3ZnGa", "space_group": "Cmcm", "property": "Bader charges", "method": {"name": "r²SCAN, with Bader's analysis of the density", "program": "our DFT code", "known_error": "In our tests on over 100 crystals, our DFT code's and VASP's mean charges of an element differed by 0.01 e in the median, and by about 0.3 e at most, in perchlorates, where our DFT code's match a calculation with all the electrons."}, "notes": ["A Bader charge is not an oxidation state: in a salt it's usually smaller, and in an alloy it also counts how the atoms share the space.", "Our own script averages the atoms' charges, and gives any maximum of the density on a bond between two like atoms of a non-metal or metalloid to those atoms.", "Electrons between the atoms, as in an electride, count as an atom's unless the density has a maximum there."], "structure": {"cell": {"a": 4.13, "b": 11.727, "c": 5.331}, "sites": [["Cu", "4c", 0, 0.001, 0.25], ["Cu", "8f", 0, 0.1845, 0.5019], ["Zn", "4c", 0, 0.3775, 0.25], ["Ga", "4c", 0, 0.6223, 0.25]], "relaxed_in": "r²SCAN", "starting_structure": "a calculated one from the Alexandria database"}, "values": {"mean_charges_e": {"Cu": -0.12, "Zn": 0.19, "Ga": 0.16}, "mean_basin_volumes_Å3": {"Cu": 12.5, "Zn": 12.8, "Ga": 14.2}}, "ground_state": {"method": "r²SCAN", "program": "our DFT code", "energy_above_hull_meV_per_atom": 55, "magnetic_order": "none"}, "run_times": {"this_property": ["Our DFT code, r²SCAN single point with Bader charges (10 atoms, 756 k-points): 25 s on 4 vCPUs (AMD EPYC)."]}}